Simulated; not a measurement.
{"formula": "MgPt4CuGa2", "space_group": "R-3m", "property": "Bader charges", "method": {"name": "r²SCAN, with Bader's analysis of the density", "program": "our DFT code", "known_error": "In our tests on over 100 crystals, our DFT code's and VASP's mean charges of an element differed by 0.01 e in the median, and by about 0.3 e at most, in perchlorates, where our DFT code's match a calculation with all the electrons."}, "notes": ["Sites are numbered by element in the order of the structure's list, and are given only where an element's atoms differ by 0.05 e or more.", "A Bader charge is not an oxidation state: in a salt it's usually smaller, and in an alloy it also counts how the atoms share the space.", "Our own script averages the atoms' charges, and gives any maximum of the density on a bond between two like atoms of a non-metal or metalloid to those atoms.", "Electrons between the atoms, as in an electride, count as an atom's unless the density has a maximum there.", "The values leave out spin–orbit coupling."], "structure": {"cell": {"a": 4.338, "c": 21.263}, "sites": [["Mg", "3a", 0, 0, 0], ["Pt", "6c", 0, 0, 0.1263], ["Pt", "6c", 0, 0, 0.377], ["Cu", "3b", 0, 0, 0.5], ["Ga", "6c", 0, 0, 0.2496]], "relaxed_in": "r²SCAN", "starting_structure": "a calculated one from the Alexandria database"}, "values": {"mean_charges_e": {"Mg": 1.64, "Pt": -0.93, "Cu": 0.38, "Ga": 0.84}, "charges_of_unlike_sites_e": {"Pt1": -0.79, "Pt2": -1.07}, "mean_basin_volumes_Å3": {"Mg": 4.8, "Pt": 19.7, "Cu": 10.2, "Ga": 10.8}}, "ground_state": {"method": "r²SCAN", "program": "our DFT code", "energy_above_hull_meV_per_atom": 70, "magnetic_order": "none"}, "run_times": {"this_property": ["Our DFT code, r²SCAN single point with Bader charges (8 atoms, 864 k-points): 35 s on 4 vCPUs (AMD EPYC)."]}}